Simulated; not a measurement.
{"formula": "Tl3Pu2TiSe6", "space_group": "C2/m", "property": "magnetic ground state among collinear orders", "method": {"name": "r²SCAN+rVV10", "program": "dft", "known_error": "On compounds of Ce, Yb and the actinides in our tests, it told rightly whether a magnet has a net moment or is an antiferromagnet in 29 of 41, and gave moments to 30 of 43 that have no magnetic order."}, "notes": ["The moments are spins alone, and a site's is that within a sphere whose radius is about 0.4 of its atom's shortest bond.", "A partly filled 5f shell has several states in r²SCAN, and a calculation can end in one that is up to 0.1 eV per atom above the lowest, with another gap and another ranking of the magnetic orders.", "The moments on plutonium are the spins alone, without the orbital moment, which opposes the spin and is usually as large or larger. The real moments on plutonium, and their order, may be quite different, or they may vanish. With five 5f electrons plutonium's real moment is about 1 μB at most, and with six it is zero, so a larger spin here doesn't mean a larger real moment.", "r²SCAN puts the filled 5f levels of plutonium too high and the empty ones too low, so the real gap may be much wider than r²SCAN's. The ground state leaves out spin–orbit coupling, which may narrow or close its gap."], "caution": "Some of these results are doubtful; see the notes after them.", "values": {"magnetic_order": "antiferromagnetic", "kind_of_order_is_decided_in_this_method": true, "net_moment_μB_per_formula_unit": 0.0, "site_moments_μB": {"Pu": [4.84, -4.84], "Ti": [0.77, -0.77]}, "list_of_orders": [{"order": "spins opposed in none of the Pu–Ti pairs at 4.05 Å, all of the Pu–Pu pairs at 4.08 Å, half at 4.12 Å and none at 7.94 Å", "energy_meV_per_magnetic_atom": -76}, {"order": "the ground state's order (spins opposed in all of the Pu–Ti pairs at 4.05 Å, all of the Pu–Pu pairs at 4.08 Å, half at 4.12 Å and none at 7.94 Å)", "energy_meV_per_magnetic_atom": -69}, {"order": "parallel spins", "energy_meV_per_magnetic_atom": 0}]}, "structure": {"cell": {"a": 7.097, "b": 12.354, "c": 7.983, "beta": 107.57}, "sites": [["Tl", "2a", 0, 0, 0], ["Tl", "4g", 0, 0.326, 0], ["Pu", "4h", 0, 0.1646, 0.5], ["Ti", "2d", 0, 0.5, 0.5], ["Se", "4i", 0.2605, 0, 0.7105], ["Se", "8j", 0.2194, 0.3464, 0.6989]], "relaxed_in": "r²SCAN+rVV10", "starting_structure": "a calculated one from the Alexandria database"}, "ground_state": {"method": "r²SCAN+rVV10", "program": "dft", "energy_above_hull_meV_per_atom": 30}, "notes_on_the_results": {"notes": ["By their coarse meshes of k-points, the list's energies can be several meV off.", "Spins are opposed in all of the Pu–Pu pairs at 4.07 Å and in half of the Pu–Ti pairs at 4.09 Å. The spins form alternating (110) layers, 2.0 Å apart.", "This is the lowest state found from 14 collinear starts. The list's distances and energies, per Pu or Ti atom, are from rougher runs with fewer k-points, on the structure relaxed from parallel spins. With the two compared states relaxed and with the full k-points, this state lies 1.6 meV per Pu or Ti atom below parallel spins. The order that is lowest in the list was relaxed too, and ended clearly higher. The list leaves out further states, from +0.4 up.", "In its magnetic order, a distortion strains the crystal by up to 0.9% and shifts atoms by up to 0.02 Å, which is averaged out in the structure that is given. Before that averaging, Ti has 6 Se (2 at 2.63, 2 at 2.68 and 2 at 2.73 Å).", "The list's differences are far larger than the final runs', so its states probably have other fillings of the orbitals, and those differences aren't couplings of the spins.", "Its bands and formation energy have no values with spin–orbit coupling, since the run with it ended with other moments than the run without, which may or may not be the coupling's doing.", "The sizes of their spin moments in μB with the coupling, and in brackets without it, are: Pu 4.61 (4.84), Ti 0.84 (0.77)."]}}